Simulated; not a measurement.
{"property": "binding energies and charge levels of a defect pair", "host": "α-quartz SiO₂", "formula": "SiO2", "space_group": "P3_221", "defect": "Al on a site of Si next to Zr on a site of Si", "symbol": "Al_Si–Zr_Si", "method": "The defects' values and the gaps are calculated by DFT, and not measured. The main ones are the hybrid HSE06's, with PBE0's and r²SCAN's beside them where those were obtained. The program is the DFT code, a plane-wave PAW code, at 420 eV, with one mean-value k-point in each supercell. In every functional the cell is held at r²SCAN's lattice, and the host's sites and the distances between them are r²SCAN's. At each charge r²SCAN relaxed many starts in the small cell (sites, bonds made or broken, spins and random moves), and the best of those in the main cell. HSE06 then relaxed the best few at the charges that might be stable, with further starts where a carrier might settle on one atom. PBE0, whose gap is wider, relaxed HSE06's lowest states again. Charged cells have Kumagai and Oba's correction (Phys. Rev. B 89, 195205), by our own code, with the static permittivity. Band edges are the perfect crystal's in the same functional, a hybrid's from a coarse mesh plus r²SCAN's change to a fine one, and they aren't shifted to the measured gap. As a check of the size, r²SCAN's lowest structures were relaxed again in the large cell. There is no spin–orbit coupling, dispersion term or vibrational energy. Each run's spin is collinear and fixed. Open shells with no net spin were tried only on dangling bonds in a covalent crystal, or where some moments had turned over by themselves. Holes on separate anions were mostly tried only with parallel spins, so their net spin is undecided.", "known_error": "Against 60 measured levels of pairs, most of them in Si and none a deep one in an oxide, this method's HSE06 missed by 0.09 eV on average and by at most 0.42, so close levels or spins may be in the wrong order, and 14 of the 60 came out metastable or at or beyond a band's edge. Against 18 measured binding energies HSE06 missed by 0.21 eV on average and by at most 0.74, nearly always binding too strongly. Other functionals' values weren't checked against measurements. Levels in wide-gap oxides and nitrides are probably less sure, since they move with the share of exact exchange. The large cell moved about 95% of r²SCAN's levels and bindings by 0.09 eV or less, though it tends to move a layered host's further. Searching 61 defects again, with three times the random moves, found a lower state in HSE06 for 5 of them, by 0.2 to 0.5 eV, and at 7 of 183 stable charges.", "definitions": "The two parts are nearest neighbours of their kinds of site, and an interstitial lies beside its partner or on an atom beside it. A binding energy is the separate parts' energy less the pair's, so it's positive where they attract. At a fixed charge the parts share it in the cheapest way that their counted states allow, which may leave a hole (h⁺) or an electron (e⁻) to the crystal. At a given Fermi level each has its own stable charge, and electrons come and go at that level. A neutral defect is the lowest of its neutral state and its charged ones with their carriers given to the crystal, at the band's edge or self-trapped. Each charge has the lowest sites, shape and spin that were found for it, so a level may join states on unlike sites. Levels are thermodynamic. Stable charges, structures and unlabelled values are HSE06's. A level at or just beyond an edge is of a localised state, and may lie inside the real gap, above all where HSE06's is too narrow. Another functional's values are for the same charges, from its own valence band, and may lie outside its own gap. They're left out where no such state was obtained in it, or its lowest isn't counted. A state isn't counted if a carrier has over 30% of its weight spread on the far half of the atoms, so shallow, hydrogen-like levels are missing, and such a donor or acceptor shows as charged across the gap. Nor is one in which the host breaks down at an extreme charge, by joining its anions with more holes than the parts bring or by further atoms leaving their sites, though most that have a milder charge's shape do count, as do most pairs with v_O at +2. Such states weren't searched in full. A state's energy is its cell's less the perfect cell's, with its electrons exchanged at the valence band's top and no reservoir for its atoms. Its nearest atoms are in Å from its middle. An atom's moment is the spin in its share of the cell, which can be a neighbour's dangling bond's. A small v is a vacancy.", "notes_with_values_in_HSE06_unless_they_name_another_method": ["Some of these results are doubtful; see the notes after them."], "band_gap_eV": {"HSE06": 7.78, "PBE0": 8.55, "r2SCAN": 6.6}, "binding_energies": {"at_fixed_charge": [{"reaction": "Al_Si(+1) + Zr_Si(0) → Al_Si–Zr_Si(+1)", "doubt": "Undecided, since in HSE06 it would move by +1.0 eV with the rearranged states that aren't counted.", "binding_eV": {"HSE06": 0.15, "PBE0": 0.17}}, {"reaction": "Al_Si(0) + Zr_Si(0) → Al_Si–Zr_Si(0)", "binding_eV": {"HSE06": 0.16, "PBE0": 0.16, "r2SCAN": -0.04, "r2SCAN_in_the_large_cell": -0.04}}, {"reaction": "Al_Si(-1) + Zr_Si(0) → Al_Si–Zr_Si(-1)", "binding_eV": {"HSE06": -0.14, "PBE0": -0.14, "r2SCAN": -0.13, "r2SCAN_in_the_large_cell": -0.11}}], "by_fermi_level_in_HSE06": [{"fermi_level": "the valence band's top", "reaction": "Al_Si(+1) + Zr_Si(0) → Al_Si–Zr_Si(+1)", "doubt": "Undecided, since in HSE06 it would move by +2.0 eV with the rearranged states that aren't counted.", "binding_eV": {"HSE06": 0.15}}, {"fermi_level": "mid-gap", "reaction": "Al_Si(-1) + Zr_Si(0) → Al_Si–Zr_Si(-1)", "binding_eV": {"HSE06": -0.14}}, {"fermi_level": "the conduction band's bottom", "reaction": "Al_Si(-1) + Zr_Si(-1) → Al_Si–Zr_Si(-1) + e⁻", "binding_eV": {"HSE06": -0.42}}], "between_neutral_defects_in_HSE06": {"binding_eV": {"HSE06": 0.16}, "with_their_carriers_in_the_crystal": []}}, "stable_charges_in_HSE06": [1, 0, -1], "charge_transition_levels": [{"transition": "(+1/0)", "above_valence_band_eV": {"HSE06": 0.17, "PBE0": 0.57}, "below_conduction_band_in_HSE06_eV": 7.61}, {"transition": "(0/-1)", "above_valence_band_eV": {"HSE06": 1.62, "PBE0": 2.01, "r2SCAN": 0.95, "r2SCAN_in_the_large_cell": 0.92}, "below_conduction_band_in_HSE06_eV": 6.16}], "parts_alone": {"Al_Si": {"stable_charges_in_HSE06": [1, 0, -1], "charge_transition_levels": [{"transition": "(+1/0)", "above_valence_band_eV": {"HSE06": 0.18, "PBE0": 0.56, "r2SCAN": -0.19, "r2SCAN_in_the_large_cell": -0.17}, "below_conduction_band_in_HSE06_eV": 7.6}, {"transition": "(0/-1)", "above_valence_band_eV": {"HSE06": 1.32, "PBE0": 1.71, "r2SCAN": 0.85, "r2SCAN_in_the_large_cell": 0.85}, "below_conduction_band_in_HSE06_eV": 6.46}]}, "Zr_Si": {"stable_charges_in_HSE06": [0, -1], "charge_transition_levels": [{"transition": "(0/-1)", "above_valence_band_eV": {"HSE06": 7.5, "PBE0": 7.9, "r2SCAN": 6.55, "r2SCAN_in_the_large_cell": 6.57}, "below_conduction_band_in_HSE06_eV": 0.28}]}}, "states": [{"method": "HSE06", "charge": 2, "stable_for_fermi_levels_eV": null, "net_spin_μB": 3, "structure": "One Al lies on a 4-fold site of Si, with 4 O at 1.65 to 1.84 Å. One Zr lies between the sites, with 6 O at 1.88 to 2.81 Å. A 4-fold site of Si is empty, 3.14 Å from the Al and 1.54 Å from the Zr. Those two atoms are 4.50 Å apart. Its largest moments, in μB, are 1.57 on O, 0.72 on O and 0.38 on O.", "energy_eV": {"HSE06": -3448.19}, "of_which_Kumagai_Oba_correction_eV": 1.542}, {"method": "HSE06", "charge": 1, "stable_for_fermi_levels_eV": [0.0, 0.17], "net_spin_μB": 2, "structure": "One Al lies on a 4-fold site of Si, with 4 O at 1.68 to 1.86 Å. One Zr lies between the sites, with 6 O at 1.88 to 2.85 Å. A 4-fold site of Si is empty, 3.26 Å from the Al and 1.54 Å from the Zr. Those two atoms are 4.64 Å apart. Its largest moments, in μB, are 1.58 on O and 0.36 on O.", "energy_eV": {"HSE06": -3448.694}, "of_which_Kumagai_Oba_correction_eV": 0.497, "nearest_atoms": ["Al 1.50 -1.54 1.50", "Zr -1.37 0.93 -1.18", "O 1.40 -2.53 0.14", "O 3.00 -1.09 2.11", "O 0.31 -1.84 2.71", "O 0.40 1.37 -1.80", "O -1.02 -0.93 -0.80", "O 0.44 -0.01 1.46", "O -1.34 1.90 0.44"], "next_state_found": {"method": "HSE06", "higher_by_eV": {"HSE06": 0.13}, "net_spin_μB": 2, "structure": "One Al lies 0.53 Å from a 4-fold site of Si, with 4 O at 1.67 to 1.80 Å. One Zr lies on a 4-fold site of Si, with 4 O at 1.90 to 2.05 Å. Those two atoms are 3.42 Å apart. Its largest moments, in μB, are 0.70 on O, 0.69 on O and 0.32 on O."}}, {"method": "HSE06", "charge": 0, "stable_for_fermi_levels_eV": [0.17, 1.62], "net_spin_μB": 1, "structure": "One Al lies 0.49 Å from a 4-fold site of Si, with 4 O at 1.69 to 1.80 Å. One Zr lies 0.30 Å from a 4-fold site of Si, with 4 O at 1.90 to 2.03 Å. Those two atoms are 3.35 Å apart. Its largest moments, in μB, are 0.71 on O and 0.23 on O.", "energy_eV": {"HSE06": -3448.525}, "of_which_Kumagai_Oba_correction_eV": 0, "nearest_atoms": ["Al -0.39 1.34 0.93", "Zr 0.39 -1.34 -0.93", "O -0.91 2.71 0.10", "O 1.27 1.13 1.28", "O -1.33 0.51 2.12", "O -0.92 0.04 -0.19", "O -0.55 -2.78 -1.76", "O 1.59 -2.07 0.36", "O 1.51 -0.64 -2.31"], "next_state_found": {"method": "HSE06", "higher_by_eV": {"HSE06": 0.1}, "net_spin_μB": 1, "structure": "One Al lies 0.30 Å from a 4-fold site of Si, with 4 O at 1.68 to 1.78 Å. One Zr lies on a 4-fold site of Si, with 4 O at 1.91 to 2.03 Å. Those two atoms are 3.41 Å apart. Its largest moments, in μB, are 0.70 on O and 0.28 on O."}}, {"method": "HSE06", "charge": -1, "stable_for_fermi_levels_eV": [1.62, 7.78], "net_spin_μB": 0, "structure": "One Al lies 0.30 Å from a 4-fold site of Si, with 4 O at 1.72 to 1.73 Å. One Zr lies on a 4-fold site of Si, with 4 O at 1.86 to 1.96 Å. Those two atoms are 3.25 Å apart.", "energy_eV": {"HSE06": -3446.903}, "of_which_Kumagai_Oba_correction_eV": 0.236, "nearest_atoms": ["Al -0.42 1.25 0.94", "Zr 0.42 -1.25 -0.94", "O -0.98 2.75 0.30", "O -1.32 0.67 2.30", "O 1.25 1.25 1.40", "O -0.67 0.13 -0.35", "O -0.69 -2.68 -1.67", "O 1.61 -0.64 -2.37", "O 1.59 -1.94 0.47"], "next_state_found": {"method": "HSE06", "higher_by_eV": {"HSE06": 0.04}, "net_spin_μB": 0, "structure": "One Al lies on a 4-fold site of Si, with 4 O at 1.72 to 1.73 Å. One Zr lies on a 4-fold site of Si, with 4 O at 1.86 to 1.96 Å. Those two atoms are 3.27 Å apart."}}, {"method": "HSE06", "charge": -2, "stable_for_fermi_levels_eV": null, "net_spin_μB": 1, "structure": "One Al lies on a 4-fold site of Si, with 4 O at 1.71 to 1.75 Å. One Zr lies on a 4-fold site of Si, with 4 O at 1.92 to 2.04 Å. Those two atoms are 3.19 Å apart. Its largest moments, in μB, are 0.58 on Zr.", "energy_eV": {"HSE06": -3438.354}, "of_which_Kumagai_Oba_correction_eV": 1.174}], "search": {"charges_tried": [-3, -2, -1, 0, 1, 2, 3], "r2SCAN_relaxations_in_the_small_cell": 338, "r2SCAN_relaxations_in_the_main_cell": 55, "HSE06_relaxations": 28}, "host_crystal": {"lattice": "relaxed in r²SCAN", "primitive_cell_Å": ["4.9208 0.0000 0.0000", "-2.4604 4.2615 0.0000", "0.0000 0.0000 5.4165"], "atoms_Å": ["Si 2.3079 0.0000 3.6110", "Si -1.1539 1.9987 1.8055", "Si 1.3064 2.2628 0.0000", "O -1.0889 3.1153 2.9720", "O 0.3069 1.7608 1.1665", "O 0.7820 3.6469 4.7775", "O 3.2424 0.6146 2.4444", "O 1.3715 1.1462 4.2499", "O 2.7673 2.5007 0.6389"], "static_permittivity_in_r2SCAN_xx_yy_zz": [4.4, 4.4, 4.6], "supercells": {"small": {"atoms": 72, "nearest_image_Å": 10.1}, "main": {"atoms": 144, "nearest_image_Å": 13, "matrix": [[-2, 1, 0], [-2, -3, 0], [2, 1, 2]], "k_point": [0.23, -0.23, -0.25]}, "large": {"atoms": 288, "nearest_image_Å": 16.9}}}, "notes_on_the_results": {"notes_with_values_in_HSE06_unless_they_name_another_method": ["Al_Si–Zr_Si(+1) has a state in which atoms of the host have joined or left their sites to take the further holes, which isn't counted. It would lie under the less positive charges for a Fermi level below 1.19 eV. The state that is given lies 1.02 eV above it.", "Al_Si–Zr_Si(+2) has a state in which atoms of the host have joined or left their sites to take the further holes, which isn't counted. It would lie under the less positive charges for a Fermi level below 1.09 eV.", "Al_Si–Zr_Si(+3) has a state in which atoms of the host have joined or left their sites to take the further holes, which isn't counted. It would lie under the less positive charges for a Fermi level below 0.03 eV.", "Zr_Si(-2) has a state in which atoms of the host have left their sites to take the further electrons, which isn't counted. It would lie under the more positive charges for a Fermi level above 7.19 eV."]}, "run_times": ["search of many r²SCAN relaxations, four at a time, in the small cell, 9 runs (72 atoms): 691 to 1,448 s each on 16 vCPUs (AMD EPYC, Intel Xeon).", "r²SCAN relaxation, in the main cell, 56 runs: 29 to 316 s each on 8 vCPUs (AMD EPYC, Intel Xeon).", "HSE06 band edges, in the primitive cell (9 atoms): 14 s on 32 vCPUs (AMD EPYC).", "r²SCAN band edges, in the primitive cell, 2 runs (9 atoms): 5 to 16 s each on 32 vCPUs (AMD EPYC).", "HSE06 relaxation, in the main cell, 29 runs: 5 to 25 s each on one H100.", "r²SCAN relaxation, in the large cell: 27 s on 32 vCPUs (AMD EPYC).", "r²SCAN relaxation, in the large cell, 3 runs: 6 to 10 s each on one H100.", "PBE0 relaxation, in the main cell, 4 runs: 5 to 8 s each on one H100.", "PBE0 band edges, in the primitive cell (9 atoms): 12 s on 32 vCPUs (AMD EPYC)."]}